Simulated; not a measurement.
{"fragment": "IrCl3", "formula": "IrCl3", "covered_by": "NH*, 8 in the cell, or 7.8 a nm²", "face": "Ir(111)", "about": "Part of a network of reactions for the thermal atomic layer deposition of Ir on itself. The slab was cut from the crystal at rev-vdW-DF2's lattice (a = 3.859 Å), and is 11.1 Å thick, with its lowest 67% of atoms held. In rev-vdW-DF2's tests of this slab with Cl, CO and an adatom, a finer k-mesh than the energies' moved an energy of adsorption by up to 0.02 eV (1.0%), a wider cell (where the site was the same) by 0.05 eV (2.3%), and more held layers by 0.06 eV (2.9%), where the percentages are of those energies' mean size.", "method": "Plane-wave PAW DFT in our DFT code. rev-vdW-DF2 made the structures and vibrations, from starts that learned potentials proposed, and r²SCAN+rVV10, optB88-vdW and RPBE are single points on those structures. optB88-vdW is close kin to rev-vdW-DF2, so their agreement shows little. RPBE has no dispersion, so it binds large fragments too weakly, to the slab and to each other. A star marks what is adsorbed. Energies are electronic, with no zero-point energy unless they say so. PET-MAD ran with D3 dispersion. The slab is Ir96, with its lowest 64 atoms held, in a cell of 1.03 nm² by 27.5 Å, with a dipole correction. Its k-mesh is 2×2 shifted for structures and 3×3 shifted for energies, which are extrapolated from a Gaussian smearing of 0.2 eV. Each energy had a search for lower electronic states. rev-vdW-DF2's also tested for a magnet, and the other methods have spin only where it found one. In a bond or a structure the slab's atoms are marked (s) and the layer's (l), and z is from the slab's highest atom under the layer alone. Atoms count as bonded within 1.22 times the sum of their covalent radii plus 0.1 Å, and hollows of different stacking aren't told apart. Wavenumbers are with the slab held still, so by the reduced mass the stretch of a bond to one of its atoms is too low, by up to about half where that atom is much the lighter. The layer is held still too, so the stretch of a heavy atom's bond to one of its light atoms can be several times too low. The layer's copies are spectators, and whatever the equation names is added to them. Every structure has that same count, which stay whole on the slab but are arranged anew, and its energy is taken against the layer alone, as its own search arranged it, which needn't be the lowest way. What is added can squeeze the spectators into the rest of a small cell, which can cost more than on a wide face at this coverage. Only a metal atom that is added, bare or in a complex, may bond to spectators, and not if one of its ligands is their like. Any other bond to one counts as another species, and so as another step. Whether such a layer would form, or last at a process's temperature, isn't tested here.", "the_layer_alone_in_rev-vdW-DF2": {"copies_by_their_bonds": {"N to 3 Ir": 8}}, "known_errors": ["Against 9 binding energies of H, O and small molecules on Ru, Rh and Ir, derived from measurements, the mean absolute error was 0.33 eV (29% of the mean size) in rev-vdW-DF2, 0.49 (43%) in r²SCAN+rVV10, 0.33 (29%) in optB88-vdW and 0.29 (25%) in RPBE. In rev-vdW-DF2, all of them were too strong. RPBE's error is mostly that of NH₃ and two alkanes, which it binds too weakly or not at all. In rev-vdW-DF2, 7 differences between them of over 0.2 eV (0.61 on average) were 25% off, and 100% had the right sign. So rev-vdW-DF2 missed our pass mark (0.2 eV and 25%, with differences under 50% off and 85% right in sign). Trends between faces are barely tested. No measured case had a halogen, a precursor or a large ligand, or was on Mo or a compound.", "In all 26 whole reactions that were checked against tabulated enthalpies (of metal halides, carbonyls and RuO₄), all four methods put the way from the gaseous precursor to the film too far uphill, by a mean 1.6 to 1.9 eV a molecule (47% to 57% of the mean size). Their spread doesn't show this error, and how it's shared among the steps is unknown.", "That check is of clean faces. Among spectators only two values were checked, water's binding among O on Ru and CO's barrier to burning among O on Rh (with 0.44 of a layer, against the measured 0.5), and the mean absolute error was 0.18 eV (20% of the mean size) in rev-vdW-DF2, 0.33 (37%) in r²SCAN+rVV10, 0.18 (21%) in optB88-vdW and 0.27 (30%) in RPBE. These are too few for a pass.", "A lower arrangement may exist. A fragment that is no step's reactant has seldom had such a start.", "Of 161 random states and tops on covered faces, a search twice as long from another seed found one lower by over 0.1 eV for 29 (18%), by 1.12 eV at most, and only a higher one for 25. It found one for 1 of the 2 that had none.", "In 14 random cases with no spin in the narrower cells, VASP's r²SCAN+rVV10 gave the saddles' heights over their two ends within 0.008 eV of this program's on average (1.0% of their mean size), and 0.04 eV at worst."], "search": "The learned potential PET-MAD relaxed 56 starts, and then 32 changes to the lowest. The starts brought the free molecule down onto the layer or into a hole in it, or took its poses from the clean face, so a lower form may lie behind a barrier. Some were set aside, as it broke up (2 starts). Another learned potential relaxed the lowest again. DFT relaxed 7 of the proposed structures.", "reaction": "IrCl3(g) → IrCl3*", "its_energy_eV": {"covered": {"rev-vdW-DF2": -4.21, "r²SCAN+rVV10": -4.5, "optB88-vdW": -4.18, "RPBE": -2.36, "range": "2.14 eV, 56% of their mean size (0.32 eV without RPBE)", "signs": "agree"}, "clean": {"rev-vdW-DF2": -4.65, "r²SCAN+rVV10": -4.99, "optB88-vdW": -4.57, "RPBE": -3.06}}, "rise_from_the_clean_face_eV": {"rev-vdW-DF2": 0.45, "r²SCAN+rVV10": 0.49, "optB88-vdW": 0.39, "RPBE": 0.7, "range": "0.31 eV, 61% of their mean size (0.10 eV without RPBE)", "signs": "agree"}, "entrance": "PET-MAD pressed the molecule through the layer onto the slab and lifted it off in several ways, and DFT relaxed only the highest point of the lowest one or two, with the height of its centre held and springs that keep its bonds from stretching far, which can raise it. A point whose layer then moved by over 0.8 Å is passed over, so the easiest way in may be lower. It lay 4.0 Å from the slab, and at -1.49 eV against the free molecule in rev-vdW-DF2. So no clear barrier over the gas was seen, but the potential may hide one further in.", "in_rev-vdW-DF2": {"bonded": "Ir to 3 Ir; Cl to 1 Ir", "bonded_on_the_clean_face": "Ir to 2 Ir; Cl to 1 Ir (×2)", "bonds_to_the_slab_Å": {"Ir1–Ir(s)": [2.46, 2.66, 2.73], "Cl3–Ir(s)": [2.48]}, "own_bonds_Å": {"Ir1–Cl2": 2.42, "Ir1–Cl3": 2.45, "Ir1–Cl4": 2.36}, "bader_charge_e": -0.9, "bader_charges_e": {"Ir1": 0.51, "Cl2": -0.53, "Cl3": -0.38, "Cl4": -0.5}, "work_function_eV": {"the_layer_alone": 2.9, "with_it": 5.09}, "wavenumbers_cm-1": "54 64 82 92 111 124 135 136 173 197 242 271", "to_the_nearest_spectators_Å": ["Cl2–H(l) 2.26", "Cl4–H(l) 2.34", "Cl2–H(l) 2.48"], "structure_Å": "Ir1 0.00 0.00 1.95; Cl2 -0.28 1.81 3.54; Cl3 -2.20 -1.01 2.31; Cl4 1.06 -1.48 3.46; Ir(s) 1.52 1.14 -0.02; Ir(s) -1.17 1.24 -0.09; Ir(s) 0.15 -1.07 -0.26; Ir(s) -2.52 -1.13 -0.14; H(l) 1.30 2.69 2.19; H(l) 2.75 -2.46 2.17; H(l) -2.35 2.07 2.20"}, "doubts": ["Some of these results are doubtful; see the notes after them."], "notes_on_the_results": {"doubts": ["In rev-vdW-DF2 1 of 7 starts of IrCl3* didn't stay as they were. The lowest of those became IrCl2* + Cl*, 0.21 eV below the given state, which may be short-lived.", "On PET-MAD 82 of 112 starts of IrCl3* on the clean face broke up, so it may split as it lands. Its state is only the lowest that stayed whole."]}, "run_times": ["a search for a fragment's layers with the learned potential PET-MAD (136 atoms): 1,955 s on 16 vCPUs (AMD EPYC).", "anneals by molecular dynamics, and relaxations with a learned potential, and not DFT (112 atoms): 103 s on one shared H100.", "relaxations with a learned potential, and not DFT, 2 runs (112 to 116 atoms): 1 s each on one shared H100.", "rev-vdW-DF2 relaxation of a slab in our DFT code, 12 runs (112 to 116 atoms): 80 to 969 s each on 16 vCPUs (AMD EPYC, Intel Xeon).", "rev-vdW-DF2 single point on a slab in our DFT code, with a search for lower electronic states, 6 runs (112 to 116 atoms): 60 to 2,901 s each on 16 vCPUs (AMD EPYC, Intel Xeon).", "a search for a fragment's poses with the learned potential PET-MAD (100 atoms): 907 s on 16 vCPUs (AMD EPYC).", "a search for a fragment's poses among spectators with the learned potential PET-MAD (116 atoms): 942 s on 16 vCPUs (AMD EPYC).", "r²SCAN+rVV10 single point on a slab in our DFT code, with a search for lower electronic states, 3 runs (112 to 116 atoms): 229 to 1,139 s each on 16 vCPUs (AMD EPYC, Intel Xeon).", "optB88-vdW single point on a slab in our DFT code, with a search for lower electronic states, 3 runs (112 to 116 atoms): 57 to 166 s each on 16 vCPUs (AMD EPYC, Intel Xeon).", "RPBE single point on a slab in our DFT code, with a search for lower electronic states, 3 runs (112 to 116 atoms): 57 to 69 s each on 16 vCPUs (AMD EPYC).", "rev-vdW-DF2 force constants of an adsorbate by finite differences in our DFT code (116 atoms): 1,270 s on 16 vCPUs (Intel Xeon).", "rev-vdW-DF2 relaxation with a molecule's height held in our DFT code, with the learned potential PET-MAD choosing the steps, 2 runs (116 atoms): 1,771 to 1,808 s each on 16 vCPUs (AMD EPYC, Intel Xeon).", "rev-vdW-DF2 single point on a slab in our DFT code, with a search for lower electronic states (116 atoms): 438 s on 32 vCPUs (Intel Xeon).", "r²SCAN+rVV10 single point on a slab in our DFT code, with a search for lower electronic states (116 atoms): 857 s on 32 vCPUs (Intel Xeon).", "optB88-vdW single point on a slab in our DFT code, with a search for lower electronic states (116 atoms): 354 s on 32 vCPUs (AMD EPYC).", "RPBE single point on a slab in our DFT code, with a search for lower electronic states (116 atoms): 221 s on 32 vCPUs (AMD EPYC)."]}